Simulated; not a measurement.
{"formula": "CuAl2Cr3S8", "space_group": "R3m", "property": "lattice thermal conductivity", "of": {"temperature_K": 600}, "method": {"name": "the phonons' Boltzmann equation with three-phonon, four-phonon and isotope scattering but none by spins, and wave-like tunnelling between branches, on forces from r²SCAN", "program": "The DFT code, phono3py 4.13 and FourPhonon 1.3, with our own scripts for the force constants", "known_error": "In our test of r²SCAN near 300 K on 44 crystals that are bonded in three dimensions, it lay typically 13% above single crystals' measured values and 50% above polycrystals', and one in ten was off by a factor of 2. None of those was a metal or a magnet, or held hydrogen."}, "notes": ["The crystal is taken as perfectly ordered, and any mixing of its elements on one kind of site, as in a solid solution, would usually lower the conductivity, and greatly if their masses differ widely.", "The conductivity is a mean over directions, for the perfect lattice as it is at 0 K, whether or not that survives to this temperature.", "The force constants were fitted to the forces in 50 randomly displaced supercells, with Born charges found by perturbation theory with PBEsol+U, on the crystal as relaxed in that, with a U of 2.8 eV on Cr.", "The strongest bonds set the cubic forces' share, which says little of a loosely held atom.", "The carriers' medians are weighted by the heat that each mode carries, and that of the free path needn't be the product of the other two. These medians follow whichever modes still carry the heat, so more scattering can raise them.", "Branches are counted from the lowest at each wavevector.", "The phonons' mesh has 729 wavevectors, and a listed mode's share of the heat is that of all its equivalent wavevectors together. The modes nearest Γ also stand for the longer waves that the mesh misses, so their shares, and those of the lowest frequencies, depend on the mesh.", "Tunnelling between branches is in the conductivity, and is left out of the shares of the heat and of the medians.", "An element's sites are numbered in the order in which the structure lists them.", "The heat capacity and the diffusivity too are the vibrations' alone.", "Wavevectors q are in the reciprocal axes of the conventional cell.", "The remaining notes are on the crystal's structure and ground state.", "r²SCAN can choose the wrong magnetic order, or give one to a crystal that really has none."], "caution": "The crystal's structure or ground state is in some doubt; see the notes after the results.", "values": {"conductivity_W_per_m_K": 5.4, "conductivity_by_axis_W_per_m_K": {"a": 5.6, "b": 5.6, "c": 5.2}, "isotopically_pure_conductivity_W_per_m_K": 5.5, "conductivity_in_100_nm_grains_W_per_m_K": 2.9, "frequency_below_which_heat_is_carried_in_100_nm_grains_cm-1": {"50%": 67, "90%": 178}, "percent_of_heat_by_the_lowest_three_branches_in_100_nm_grains": 81, "lattice_thermal_diffusivity_mm2_per_s": 2.4, "isochoric_heat_capacity_MJ_per_m3_K": 2.28, "heat_carriers": {"median_free_path_nm": 86, "median_speed_km_per_s": 3.6, "median_lifetime_ps": 24, "percent_of_heat_capacity_that_carries_half_the_heat": 0.33}, "frequency_below_which_heat_is_carried_cm-1": {"50%": 47, "90%": 112}, "percent_of_heat_by_frequency_cm-1": {"0 to 40": 28, "40 to 60": 32, "60 to 80": 18, "80 to 100": 10, "100 to 120": 2, "120 to 140": 1, "140 to 160": 2, "160 to 180": 2, "180 to 200": 2, "over 200": 4}, "percent_of_heat_by_branch": {"1": 29, "2": 41, "3": 21, "4": 0, "5": 0, "6": 0, "7 to 42": 9}, "modes_that_carry_the_most_heat": [{"branch": 2, "at": "q = (1/9, 0, 0)", "equivalent_wavevectors": 6, "frequency_cm-1": 23, "speed_km_per_s": 3.7, "lifetime_ps": 120, "percent_of_heat": 7.9}, {"branch": 3, "at": "q = (1/9, 0, 0)", "equivalent_wavevectors": 6, "frequency_cm-1": 41, "speed_km_per_s": 6.7, "lifetime_ps": 38, "percent_of_heat": 7.7}, {"branch": 1, "at": "q = (1/9, 0, 0)", "equivalent_wavevectors": 6, "frequency_cm-1": 22, "speed_km_per_s": 3.7, "lifetime_ps": 81, "percent_of_heat": 5.2}, {"branch": 2, "at": "q = (0, 1/9, 1/3)", "equivalent_wavevectors": 6, "frequency_cm-1": 35, "speed_km_per_s": 3.8, "lifetime_ps": 53, "percent_of_heat": 3.3}, {"branch": 2, "at": "q = (1/9, 1/9, 1/3)", "equivalent_wavevectors": 12, "frequency_cm-1": 47, "speed_km_per_s": 3.5, "lifetime_ps": 39, "percent_of_heat": 3.3}, {"branch": 2, "at": "q = (1/9, 0, 1/3)", "equivalent_wavevectors": 6, "frequency_cm-1": 35, "speed_km_per_s": 3.9, "lifetime_ps": 48, "percent_of_heat": 3.1}, {"branch": 1, "at": "q = (0, 1/9, 1/3)", "equivalent_wavevectors": 6, "frequency_cm-1": 34, "speed_km_per_s": 3.8, "lifetime_ps": 48, "percent_of_heat": 3.0}, {"branch": 2, "at": "q = (1/9, 1/9, 0)", "equivalent_wavevectors": 6, "frequency_cm-1": 43, "speed_km_per_s": 3.9, "lifetime_ps": 50, "percent_of_heat": 2.8}], "heat_capacity_weighted_anharmonic_linewidth_percent_of_frequency": 2.0, "cubic_forces_at_classical_thermal_displacements_percent_of_harmonic": 22, "four_phonon_percent_of_heat_carrying_phonons_scattering": 9, "tunnelling_percent_of_conductivity": 5}, "structure": {"cell": {"a": 7.019, "c": 17.247}, "sites": [["Cu", "3a", 0, 0, 0], ["Al", "3a", 0, 0, 0.2509], ["Al", "3a", 0, 0, 0.6333], ["Cr", "9b", 0.1707, 0.8293, 0.4584], ["S", "3a", 0, 0, 0.3826], ["S", "3a", 0, 0, 0.8678], ["S", "9b", 0.1571, 0.8429, 0.713], ["S", "9b", 0.1775, 0.8225, 0.2082]], "relaxed_in": "r²SCAN", "starting_structure": "a calculated one from the Materials Project"}, "ground_state": {"method": "r²SCAN", "program": "dft", "energy_above_hull_meV_per_atom": 0, "magnetic_order": "antiferromagnetic"}, "notes_on_the_results": {"notes": ["The forces are those of the antiferromagnetic state that was calculated, at 0 K. Its spins then have less symmetry than the crystal, so the fit averages the force constants over their domains, and misses the harmonic forces by 1.9%. Heat that the spins carry is left out, and so is their scattering of phonons. That scattering would lower the lattice's part, above all where the spins are disordered. In our test at 300 K, MnF₂, MnO and MnTe, and NiO and Fe₂O₃ with a U, came out at 0.7 to 1.4 times their measured conductivities, but Cr₂O₃ at 3.4 times.", "The conductivity would be 10% higher without four-phonon scattering, and unchanged in the relaxation-time approximation.", "Our own correction for the longest sound waves, which phono3py's mesh samples poorly, gives 17% of the conductivity.", "The grains' walls are taken to scatter every phonon. The conductivity in grains includes 0.29 W/(m K) of tunnelling, which was calculated again with the walls' scattering added to the modes' widths.", "Tunnelling isn't calculated again for the mean values without four-phonon scattering and with one isotope of each element, but is held at 0.29 W/(m K).", "By the fitted force constants, the lowest optical mode at Γ is 121 cm⁻¹, moving the atoms mostly perpendicular to c, with 71% of its kinetic energy on Cu, 16% on S and 12% on Cr; and the lowest mode of the waves that double the cell, at q = (1/2, 0, 1/2), is 78 cm⁻¹, moving the atoms mostly perpendicular to c, with 40% of its kinetic energy on S (20% on S3), 27% on Cr and 25% on Cu. A mode can be low because its atoms are heavy, so these shares needn't show which atom is held most loosely.", "A separate calculation of its harmonic spectrum, by frozen waves, found no imaginary mode at its own wavevectors.", "The remaining notes are on the crystal's structure and ground state.", "Without a U, the gap in r²SCAN of a compound with moments on an open d shell can be several times too narrow."]}, "run_times": {"this_property": ["Drawing of randomly displaced supercells: 3 s on 4 vCPUs (AMD EPYC).", "r²SCAN single point, 54 runs (spin-polarised): from 23 s (84 atoms, 4 k-points) to 3.0 min (140 atoms, 12 k-points) on 16 vCPUs (AMD EPYC), summing to 53 min.", "PBEsol+U single point (28 atoms, 24 k-points, spin-polarised): 34 s on 4 vCPUs (AMD EPYC).", "PBEsol+U single point (28 atoms, 90 k-points, spin-polarised): 23 s on 16 vCPUs (AMD EPYC).", "PBEsol+U relaxation (28 atoms, 24 k-points, spin-polarised, 5 steps): 19 s on 16 vCPUs (AMD EPYC).", "PBEsol+U single point with band energies, 3 runs (28 atoms, 90 k-points, spin-polarised): from 27 s (bands at 15 k-points) to 94 s (bands at 97 k-points) on 16 vCPUs (AMD EPYC), summing to 2.6 min.", "PBEsol+U DFPT permittivity and Born charges with their ground state (28 atoms, 60 k-points, further k-points of its own for the field's response, spin-polarised): 2.8 min on 16 vCPUs (AMD EPYC).", "phono3py and FourPhonon, phonon Boltzmann transport with three-phonon scattering and randomly sampled four-phonon processes, after a fit of force constants to given forces (14 atoms, 729 three-phonon q-points): 6.2 min on 16 vCPUs (AMD EPYC).", "Together these used 18 vCPU-hours."]}}